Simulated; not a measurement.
{"formula": "GeN2I2", "space_group": "C2/m", "property": "electric field gradients and quadrupole couplings", "method": {"name": "r²SCAN+rVV10", "program": "dft", "known_error": "In our tests on 74 crystals, 83 quadrupole couplings of various elements lay typically 10% from the measured ones, and within 25% four times in five, though small ones can be far off."}, "notes": ["The gradients are for atoms at rest. Vzz is the tensor's principal value of largest size. A coupling is the size of eQVzz/h, for the isotope's tabulated quadrupole moment Q (Stone, IAEA, INDC(NDS)-0833, 2021).", "Spin–orbit coupling is left out, which can move the gradients at and beside I. In our tests it moved some heavy elements' by next to nothing, and Bi's in Bi₂Se₃ by over half.", "The remaining notes are on the crystal's structure and ground state.", "The gap in r²SCAN+rVV10 is typically 20 to 30% too narrow, by our tests.", "With spin–orbit coupling a gap in r²SCAN+rVV10 is usually too narrow, so it needn't be nearer the real one than the gap without."], "structure": {"cell": {"a": 7.285, "b": 4.218, "c": 10.182, "beta": 97.7}, "sites": [["Ge", "2a", 0, 0, 0], ["N", "4i", 0.0627, 0, 0.4758], ["I", "4i", 0.3661, 0, 0.1737]], "relaxed_in": "r²SCAN+rVV10", "starting_structure": "a calculated one from the Alexandria database"}, "values": {"sites": {"Ge": {"Vzz_1e21_V_per_m2": 0.36, "asymmetry": 0.1, "isotope": "73Ge", "quadrupole_coupling_size_MHz": 1.71, "highest_NQR_line_MHz": 0.285}, "N": {"Vzz_1e21_V_per_m2": -11.5, "asymmetry": 0.0, "isotope": "14N", "quadrupole_coupling_size_MHz": 5.68, "highest_NQR_line_MHz": 4.27}, "I": {"Vzz_1e21_V_per_m2": 1.11, "asymmetry": 0.16, "Vzz_axis": "at 43° to its shortest bond (to Ge)", "isotope": "127I", "quadrupole_coupling_size_MHz": 18.4, "highest_NQR_line_MHz": 5.49}}}, "ground_state": {"method": "r²SCAN+rVV10", "program": "dft", "energy_above_hull_meV_per_atom": 26, "magnetic_order": "none"}, "notes_on_the_results": {"notes": ["By Löwdin's projections, I's p orbital along the axis of Vzz holds 1.72 electrons, and the two across it 1.70 each on average. These counts move charge from anions to cations, so they compare only between sites with like neighbours, and to about 0.03 electron. In our tests an imbalance of under 0.2 electron followed the gradient poorly."]}, "run_times": {"this_property": ["r²SCAN+rVV10 single point with electric field gradients (5 atoms, 243 k-points): 26 s on 4 vCPUs (Intel Xeon).", "r²SCAN+rVV10 single point (5 atoms, 243 k-points): 22 s on 4 vCPUs (Intel Xeon).", "Together these used 3.2 vCPU-minutes."]}}